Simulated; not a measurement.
{"formula": "SrAg2RuCl8", "space_group": "P-1", "property": "effective masses", "method": {"name": "r²SCAN+rVV10 without spin–orbit coupling or phonons, as the bare bands' conductivity masses, averaged over each edge's carriers at 300 K", "program": "The DFT code and BoltzTraP2 26.3.1"}, "notes": ["A carrier's mass is the harmonic mean over directions.", "The distance to the next band is the least at one k-point, among the states within 0.1 eV of the edge.", "The moments are held in their order, which a real crystal may have lost at 300 K. Another order, even of nearly the same energy, can halve or double a heavy mass.", "Values are capped at 50 mₑ. A heavier mass is only rough, and the interpolation's noise can make it far too light.", "The remaining notes are on the crystal's structure and ground state.", "Without a U, the gap in r²SCAN+rVV10 of a compound with moments on an open d shell can be several times too narrow.", "r²SCAN+rVV10 can choose the wrong magnetic order, or give one to a crystal that really has none."], "caution": "Some of these results are doubtful; see the notes after them.", "structure": {"cell": {"a": 6.329, "b": 6.198, "c": 8.152, "alpha": 66.22, "beta": 87.2, "gamma": 78.38}, "sites": [["Ag", "2i", 0.4771, 0.2519, 0.2237], ["Sr", "1a", 0, 0, 0], ["Ru", "1b", 0, 0, 0.5], ["Cl", "2i", 0.0345, 0.2967, 0.209], ["Cl", "2i", 0.1407, 0.2185, 0.6314], ["Cl", "2i", 0.3432, 0.8015, 0.4831], ["Cl", "2i", 0.4336, 0.7272, 0.0902]], "relaxed_in": "r²SCAN+rVV10", "starting_structure": "a calculated one from the Alexandria database"}, "values": {"electron_mass_mₑ": 5.9, "electron_masses_by_direction_mₑ": {"along [10−1]": 2.6, "at 26° from the normal to the ac plane": 8.8, "at 16° from [111]": "over 50"}, "electron_density_of_states_mass_mₑ": 7.5, "effective_density_of_conduction_states_at_300_K_per_cm3": 5.2e+20, "distance_to_the_next_conduction_band_of_its_spin_eV": 0.11, "hole_mass_mₑ": 8.5, "hole_masses_by_direction_mₑ": {"at 21° from the normal to the ac plane": 5.8, "at 12° from [011]": 9.5, "at 2° from a": 14}, "hole_density_of_states_mass_mₑ": 9.1, "effective_density_of_valence_states_at_300_K_per_cm3": 6.9e+20, "distance_to_the_next_valence_band_of_its_spin_eV": 0.0}, "ground_state": {"method": "r²SCAN+rVV10", "program": "dft", "energy_above_hull_meV_per_atom": 51, "magnetic_order": "antiferromagnetic"}, "notes_on_the_results": {"notes": ["Electrons: 2.57 mₑ along [10−1], 8.83 at 26° from the normal to the ac plane and 130 at 16° from [111], with a harmonic mean of 5.88. Their density-of-states mass, with all bands and valleys, is 7.54 mₑ. At the edge's own wavevector, the next band of its spin lies 0.26 eV higher. Among the states within 0.1 eV of the edge, that vertical distance falls to about 0.11 eV.", "The gap of these bands, 0.38 eV, is well under HSE06's, 1.17, so their edges may be other states than the real ones, or have other shapes.", "The magnetic cell is twice as large as the crystal's primitive cell. That folds the bands, so the next band can be the same one, brought from another wavevector.", "The remaining notes are on the crystal's structure and ground state.", "The crystal's relaxation moved far from the starting structure.", "The ground state leaves out spin–orbit coupling, which is strong on Ru, and can change or remove the moments, and with them the order and any gap."], "on_the_method": {"known_error": "We have no test on magnets or on bands as narrow as its electrons' and holes', whose masses depend strongly on the functional, and whose real carriers often hop as small polarons."}}, "run_times": {"this_property": ["r²SCAN+rVV10 single point with band energies, 6 runs (24 atoms, 90 k-points, spin-polarised): from 56 s (bands at 1 k-point) to 4.0 min (bands at 320 k-points) on 16 vCPUs (Intel Xeon), summing to 13 min.", "BoltzTraP2, band interpolation and Boltzmann transport (24 atoms, 16 bands, 392 irreducible k-points): 7 s on 4 vCPUs (AMD EPYC).", "Together these used 3.6 vCPU-hours."]}}